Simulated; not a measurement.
{"formula": "BaBe2N2", "space_group": "I4/mcm", "property": "Bader charges", "method": {"name": "r²SCAN, with Bader's analysis of the density", "program": "our DFT code", "known_error": "In our tests on over 100 crystals, our DFT code's and VASP's mean charges of an element differed by 0.01 e in the median, and by about 0.3 e at most, in perchlorates, where our DFT code's match a calculation with all the electrons."}, "notes": ["A Bader charge is not an oxidation state: in a salt it's usually smaller, and in an alloy it also counts how the atoms share the space.", "Our own script averages the atoms' charges, and gives any maximum of the density on a bond between two like atoms of a non-metal or metalloid to those atoms.", "The remaining notes are on the crystal's structure and ground state.", "The gap in r²SCAN is typically 20 to 30% too narrow, by our tests."], "values": {"mean_charges_e": {"Ba": 1.4, "Be": 1.69, "N": -2.39}, "mean_basin_volumes_Å3": {"Ba": 24.4, "Be": 1.8, "N": 19.6}}, "structure": {"cell": {"a": 5.645, "c": 8.434}, "sites": [["Ba", "4a", 0, 0, 0.25], ["Be", "8h", 0.1283, 0.6283, 0], ["N", "8h", 0.3337, 0.8337, 0]], "relaxed_in": "r²SCAN", "starting_structure": "a calculated one from the Materials Project"}, "ground_state": {"method": "r²SCAN", "program": "our DFT code", "energy_above_hull_meV_per_atom": 0, "magnetic_order": "none"}, "run_times": {"this_property": ["Our DFT code, r²SCAN single point with Bader charges (10 atoms, 7×7×7 k-mesh): 8 s on 4 vCPUs (AMD EPYC)."]}}